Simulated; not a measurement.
{"formula": "ZrRuAl", "space_group": "Pnma", "property": "optical response and colour of a metal", "method": {"name": "r²SCAN", "program": "dft", "known_error": "In our tests on 21 metals, its reflectance near 633 nm missed the measured one by 4 percentage points in the median, but by 19 to 28 in copper, TiN and AuAl₂, and in an earlier test by 38 in VN."}, "notes": ["The spectrum is that of independent particles, without local fields or spin–orbit coupling. The free electrons' damping isn't calculated, but taken as 0.1 eV. The transitions between bands are smeared by 0.1 eV, and their lifetimes, which would smooth peaks and dips, are left out.", "A reflectance is a flat surface's at normal incidence, and the colour is that of its mirror reflection in daylight. They and ε are means over polarisations. The film is free-standing and has that mean ε, and the sunlight is AM1.5G. The sphere is far smaller than the wavelength, and a value for a range is a mean over photon energy. The dip is the lowest clear local minimum from 390 to 750 nm, and its place is only rough.", "The lowest plasmon is taken as the first energy at which ε₁ rises through zero with an ε₂ under 2, or under 5 if that zero is sharp. The strongest peak of energy loss can lie far higher. Over 8 eV ε₁ often grazes zero, so the plasmon can be many eV wide, and another zero could have counted. Its energy hasn't been tested against measurement."], "values": {"unscreened_plasma_energy_of_free_electrons_eV": 3.5, "least_unscreened_plasma_energy_over_polarisations_eV": 2.02, "polarisation_of_plasmon_and_onset": "along b", "lowest_plasmon_eV": 17.93, "interband_onset_eV": null, "reflectance_percent": {"450 nm": 60, "550 nm": 56, "633 nm": 56, "650 nm": 56}, "permittivity_at_633_nm": {"ε1": 2.2, "ε2": 23}, "dip_in_reflectance": {"wavelength_nm": 610, "reflectance_percent": 55}, "interband_ε2": {"0.5 eV": 63, "0.75 eV": 59, "1 eV": 41, "1.25 eV": 36, "1.5 eV": 31, "2 eV": 23, "3 eV": 17, "5 eV": 8.6}, "colour_CIELAB": {"L*": 80, "a*": 0, "b*": -3, "C*": 3}, "sunlight_absorbed_by_an_opaque_piece_percent": 40, "daylight_through_a_10_nm_film_percent": 18, "width_of_hyperbolic_range_eV": 0.0, "absorption_of_a_small_sphere_in_water_um2_per_um3": {"400 to 700 nm": 12, "700 to 1350 nm": 4.2}, "mean_interband_ε2_from_800_to_2500_nm": 45}, "structure": {"cell": {"a": 6.315, "b": 4.215, "c": 7.689}, "sites": [["Zr", "4c", 0.033, 0.25, 0.1767], ["Ru", "4c", 0.2471, 0.25, 0.8749], ["Al", "4c", 0.1427, 0.25, 0.5545]], "relaxed_in": "r²SCAN", "starting_structure": "a calculated one from the Alexandria database"}, "ground_state": {"method": "r²SCAN", "program": "dft", "energy_above_hull_meV_per_atom": 79, "magnetic_order": "none"}, "notes_on_the_results": {"notes": ["The free electrons' plasma energy is 3.50 eV (3.4 along a, 4.5 along b and 2.0 along c). The plasmon is given for light polarised along b, where the crystal conducts best. That polarisation's ε₁ first rises through zero at 1.34 eV, but with an ε₂ of 27 that is too damped to count as a plasmon. The lowest zero that is sharp, or has little loss, is the plasmon at 17.93 eV.", "For light polarised along b, the ε₂ of the transitions between bands is already over 1 at 0.3 eV, the lowest energy that is looked at, so no onset is given. A clear window, in which it stays under 1 just above the plasmon, is looked for only where the plasmon lies under 5 eV.", "At 633 nm, by axis, ε is −4.1 + 25i along a, −1.2 + 24i along b and 12 + 21i along c. Depending on the polarisation, it reflects 60% along a, 58% along b and 49% along c, a contrast of 11 points.", "The absorption of a small sphere of it in water has no strong, clear peak between 0.5 and 5 eV, but rises to 62 μm² per μm³ by 5 eV. The sphere's plasmon needs ε₁ near −3.5 and a small ε₂.", "From 0.3 eV, the lowest energy that is looked at, to 2.62 eV, ε₁ is negative for one polarisation and positive for another. But to count as hyperbolic it has to be larger in size than ε₂ in both, and no such range is 0.05 eV wide. Within that stretch it comes nearest at 0.55 eV, where ε is −4.5 + 89i along a, −32 + 60i along b and 29 + 57i along c."]}, "run_times": {"this_property": ["r²SCAN single point with independent-particle optics (12 atoms, 280 k-points, 140-point k-mesh for the optics, 165 bands, k·p interpolation between the k-points): 2.6 min on 4 vCPUs (Intel Xeon)."]}}